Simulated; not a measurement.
{"formula": "CaAu6In5", "space_group": "C2/m", "property": "Mössbauer parameters", "of": {"nucleus": "197Au"}, "method": {"name": "r²SCAN", "program": "dft", "known_error": "Those of linear gold(I) were 11 to 38% too small, and those of square-planar gold(III) up to 1.9 mm/s off, most of all where the measured one is near zero."}, "notes": ["Spin–orbit coupling is left out, which can move the gradients at and beside Au and In. In our tests it moved some heavy elements' by next to nothing, and Bi's in Bi₂Se₃ by over half.", "Where the asymmetry is near 1, the signs and Vzz's axis say little.", "The line was fitted to shifts from −1.47 to +2.45 mm/s, so one outside that range may be further off."], "caution": "Some of these results are doubtful; see the notes after them.", "values": {"sites": {"Au1": {"isomer_shift_mm_per_s": null, "quadrupole_splitting_mm_per_s": -1.15, "Vzz_1e21_V_per_m2": -10.3, "asymmetry": 0.57, "Vzz_axis": "towards a neighbouring In"}, "Au2": {"isomer_shift_mm_per_s": null, "quadrupole_splitting_mm_per_s": 0.97, "Vzz_1e21_V_per_m2": 8.22, "asymmetry": 0.85, "Vzz_axis": "at 52° to its shortest bond (to In)"}, "Au3": {"isomer_shift_mm_per_s": null, "quadrupole_splitting_mm_per_s": -1.57, "Vzz_1e21_V_per_m2": -13.7, "asymmetry": 0.69, "Vzz_axis": "along a (towards a neighbouring In)"}}}, "structure": {"cell": {"a": 17.457, "b": 4.257, "c": 7.595, "beta": 107.92}, "sites": [["Ca", "2a", 0, 0, 0], ["Au", "4i", 0.1599, 0, 0.516], ["Au", "4i", 0.1919, 0, 0.0224], ["Au", "4i", 0.4667, 0, 0.7035], ["In", "2c", 0, 0, 0.5], ["In", "4i", 0.3156, 0, 0.7388], ["In", "4i", 0.3648, 0, 0.2341]], "relaxed_in": "r²SCAN", "starting_structure": "a calculated one from the Alexandria database"}, "ground_state": {"method": "r²SCAN", "program": "dft", "energy_above_hull_meV_per_atom": 81, "magnetic_order": "none"}, "notes_on_the_results": {"notes": ["The parameters are for atoms at rest. Velocities are for the γ ray of 77.3 keV. The splitting has the sign of eQVzz, for the ground level's tabulated quadrupole moment Q of +547 mb (Stone, IAEA, INDC(NDS)-0833, 2021). A site's number counts its element's sites in the structure's order.", "At Au1 the isomer shift comes out as +3.93 mm/s.", "At Au2 the isomer shift comes out as +4.53 mm/s.", "At Au2, a coarser mesh of k-points changes the quadrupole splitting by 0.07 mm/s.", "At Au3 the isomer shift comes out as +5.31 mm/s.", "At Au3, a coarser mesh of k-points changes the quadrupole splitting by 0.08 mm/s.", "By Löwdin's projections in the DFT code, Au1's d orbitals hold 9.67 electrons, and dxy + dx²−y² − (dxz + dyz)/2 − dz² is +0.03, with z along the axis of Vzz; Au2's d orbitals hold 9.68 electrons, and dxy + dx²−y² − (dxz + dyz)/2 − dz² is 0.00, with z along the axis of Vzz; Au3's d orbitals hold 9.67 electrons, and dxy + dx²−y² − (dxz + dyz)/2 − dz² is +0.05, with z along the axis of Vzz. These counts move charge from anions to cations, so they compare only between sites with like neighbours, and to about 0.03 electron. A positive imbalance makes Vzz more positive, but uneven p orbitals, which aren't counted, often outweigh it.", "The isomer shift is against a source in Pt, from the density at the nucleus by a straight line that is fitted to the measured shifts of 12 sites. It misses those by nearly a fifth of their range, so the shift isn't given as a value.", "The remaining notes are on the crystal's structure and ground state.", "The crystal's relaxation began in space group P-1 with 12 atoms in the primitive cell, and ended within 0.03 Å of the higher symmetry of space group C2/m."]}, "run_times": {"this_property": ["r²SCAN single point with electric field gradients (12 atoms, 784 k-points): 88 s on 16 vCPUs (Intel Xeon).", "r²SCAN single point with electric field gradients on a coarser k-mesh as a check (12 atoms, 360 k-points): 50 s on 16 vCPUs (Intel Xeon).", "r²SCAN single point (12 atoms, 360 k-points): 65 s on 16 vCPUs (Intel Xeon).", "Together these used 54 vCPU-minutes."]}}